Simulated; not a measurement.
{"series": "recombinative desorption, as the reaction changes (crystal: Si₀.₇₅Ge₀.₂₅; face: (001)-2×1; cover of the other sites: none; site: the two atoms of one dimer; strain: that of growth on Si)", "what_changes": "the reaction", "about": "These values are gathered from the members' own records, and the series may have further members that aren't given here. A pair of members is compared in the methods that have both. The methods disagree on it if two put it in opposite orders, each by more than any stated margin, and it's otherwise too close to tell if one is within that margin. Signs are counted likewise. A percentage is null where the mean size is within the margin. Agreement between methods doesn't show that they're right.", "quantities": [{"quantity": "the largest rise on the whole way from the reactants to the products, any desorption included, in eV", "methods_and_checks": ["Plane-wave PAW DFT on slabs in the DFT code, with no zero-point terms. A learned potential proposed the structures, r²SCAN+rVV10 converged them, and any other method is a single point on those. This sort of step missed our check against measurements. Against 6 measured barriers to the desorption of H₂ from Si, Ge and diamond, and of HCl and HBr from Ge, with zero-point terms added and the lowest of our mechanisms for each, r²SCAN+rVV10 was off by 0.33 eV on average (15% of their mean size), and too high in 4. On the same structures the error was 0.34 eV (15%) in HSE06-D3(BJ), 0.43 eV (19%) in rev-vdW-DF2, 0.49 eV (21%) in RPBE. Of 8 differences over 0.3 eV between those cases, r²SCAN+rVV10 had the right sign in 8, and was off by 0.63 eV (39%) on average. Most of the references rest on desorption peaks with an assumed prefactor, and are uncertain by about 15%. The largest misses, on diamond, are each for one mechanism. RPBE has no dispersion term, so can put a state that dispersion binds, as it does a large adsorbed molecule, far too high. The methods' agreement is therefore also counted without it."], "members": [{"member": "Cl* + H* → HCl(g), at the two atoms of one dimer (Si–Cl and Si–H)", "note": "No saddle was found. Its own record lists a doubt.", "r²SCAN+rVV10": 2.86, "HSE06-D3(BJ)": 2.78, "rev-vdW-DF2": 2.58, "RPBE": 2.24}, {"member": "H* + H* → H₂(g), at the two atoms of one dimer (Si–H and Si–H)", "r²SCAN+rVV10": 2.46, "HSE06-D3(BJ)": 2.41, "rev-vdW-DF2": 2.29, "RPBE": 2.29}], "agreement": {"margin": 0.03, "all methods but RPBE": {"on_each_member's_sign": {"agree": 2, "disagree": 0}, "on_each_pair's_order": {"agree": 1, "disagree": 0}}, "all methods": {"on_each_member's_sign": {"agree": 2, "disagree": 0}, "on_each_pair's_order": {"agree": 0, "disagree": 1}}, "HSE06-D3(BJ) against r²SCAN+rVV10": {"on_each_member's_sign": {"agree": 2, "disagree": 0}, "on_each_pair's_order": {"agree": 1, "disagree": 0}, "mean_difference": -0.065, "mean_absolute_difference_as_percent_of_the_mean_size": 2.4, "mean_absolute_difference_in_changes_between_members_as_percent_of_their_mean_size": 7.5}, "rev-vdW-DF2 against r²SCAN+rVV10": {"on_each_member's_sign": {"agree": 2, "disagree": 0}, "on_each_pair's_order": {"agree": 1, "disagree": 0}, "mean_difference": -0.225, "mean_absolute_difference_as_percent_of_the_mean_size": 8.5, "mean_absolute_difference_in_changes_between_members_as_percent_of_their_mean_size": 27.5}, "RPBE against r²SCAN+rVV10": {"on_each_member's_sign": {"agree": 2, "disagree": 0}, "on_each_pair's_order": {"agree": 0, "disagree": 1}, "mean_difference": -0.395, "mean_absolute_difference_as_percent_of_the_mean_size": 14.8, "mean_absolute_difference_in_changes_between_members_as_percent_of_their_mean_size": 112.5}}}, {"quantity": "the reaction energy, in eV", "methods_and_checks": ["Plane-wave PAW DFT on slabs in the DFT code, with no zero-point terms. A learned potential proposed the structures, r²SCAN+rVV10 converged them, and any other method is a single point on those. This sort of step missed our check against measurements. Against 6 measured barriers to the desorption of H₂ from Si, Ge and diamond, and of HCl and HBr from Ge, with zero-point terms added and the lowest of our mechanisms for each, r²SCAN+rVV10 was off by 0.33 eV on average (15% of their mean size), and too high in 4. On the same structures the error was 0.34 eV (15%) in HSE06-D3(BJ), 0.43 eV (19%) in rev-vdW-DF2, 0.49 eV (21%) in RPBE. Of 8 differences over 0.3 eV between those cases, r²SCAN+rVV10 had the right sign in 8, and was off by 0.63 eV (39%) on average. Most of the references rest on desorption peaks with an assumed prefactor, and are uncertain by about 15%. The largest misses, on diamond, are each for one mechanism. RPBE has no dispersion term, so can put a state that dispersion binds, as it does a large adsorbed molecule, far too high. The methods' agreement is therefore also counted without it."], "members": [{"member": "Cl* + H* → HCl(g), at the two atoms of one dimer (Si–Cl and Si–H)", "note": "Its own record lists a doubt.", "r²SCAN+rVV10": 2.86, "HSE06-D3(BJ)": 2.78, "rev-vdW-DF2": 2.58, "RPBE": 2.24}, {"member": "H* + H* → H₂(g), at the two atoms of one dimer (Si–H and Si–H)", "r²SCAN+rVV10": 2.02, "HSE06-D3(BJ)": 1.97, "rev-vdW-DF2": 1.74, "RPBE": 1.59}], "agreement": {"margin": 0.03, "all methods but RPBE": {"on_each_member's_sign": {"agree": 2, "disagree": 0}, "on_each_pair's_order": {"agree": 1, "disagree": 0}}, "all methods": {"on_each_member's_sign": {"agree": 2, "disagree": 0}, "on_each_pair's_order": {"agree": 1, "disagree": 0}}, "HSE06-D3(BJ) against r²SCAN+rVV10": {"on_each_member's_sign": {"agree": 2, "disagree": 0}, "on_each_pair's_order": {"agree": 1, "disagree": 0}, "mean_difference": -0.065, "mean_absolute_difference_as_percent_of_the_mean_size": 2.7, "mean_absolute_difference_in_changes_between_members_as_percent_of_their_mean_size": 3.6}, "rev-vdW-DF2 against r²SCAN+rVV10": {"on_each_member's_sign": {"agree": 2, "disagree": 0}, "on_each_pair's_order": {"agree": 1, "disagree": 0}, "mean_difference": -0.28, "mean_absolute_difference_as_percent_of_the_mean_size": 11.5, "mean_absolute_difference_in_changes_between_members_as_percent_of_their_mean_size": 0.0}, "RPBE against r²SCAN+rVV10": {"on_each_member's_sign": {"agree": 2, "disagree": 0}, "on_each_pair's_order": {"agree": 1, "disagree": 0}, "mean_difference": -0.525, "mean_absolute_difference_as_percent_of_the_mean_size": 21.5, "mean_absolute_difference_in_changes_between_members_as_percent_of_their_mean_size": 22.6}}}]}